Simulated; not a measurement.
{"title": "A matched pair for the selective deposition of HfO₂: HfI₄, with SiMe₂(NMe₂)₂ as the inhibitor, on Cu(111) and on SiO₂", "precursor": "HfI₄ [hafnium tetraiodide]", "inhibitor": "SiMe₂(NMe₂)₂ [bis(dimethylamino)dimethylsilane]", "co-reactant": "H₂O [water]", "series": ["Selective deposition: each precursor, after SiMe₂(NMe₂)₂ [bis(dimethylamino)dimethylsilane], on two surfaces. The first is bare Cu(111), and the second is amorphous SiO₂ with 4.1 OH per nm²", "Selective deposition: HfI₄ [hafnium tetraiodide], after each inhibitor, on two surfaces. The first is bare Cu(111), and the second is amorphous SiO₂ with 4.1 OH per nm²"], "method": "Plane-wave PAW DFT, on periodic slabs. Learned potentials quenched any glass and proposed the poses and paths, and r²SCAN+rVV10 refined the lowest, so it gives the structures, bond lengths and charges. The other functionals' energies are single points on those structures, with hybrids only where the slab has a gap. A lower pose or path may exist, and only a few sorts of first reaction were searched. On a layer those were up to three sorts at what is left of the surface, and one attack on the inhibitor.", "known_errors": "Such calculations failed our test of whether they predict a measured selectivity. A kinetic rule, which we fixed beforehand, turned their energies into a call of growth on one surface, on the other, or with no selectivity. It was right for 22 of 50 published cases (44%), where always saying “no selectivity” is right for 25. Of the 25 selective cases it got 6 and had 3 backwards, and it called 9 of the other 25 selective. Where all the functionals agreed it was right for 19 of 38. On 24 further cases it got 11, as does that same guess. This tests the slabs, the energies and that rule together, and says nothing of any one energy's accuracy. The simpler comparisons of rates that are given here weren't tested themselves, and neither they nor the methods' agreement should be read as a forecast of whether or where a film grows. Each surface is one small, ideal patch, which is taken to stay as it is. A rate is that of the most reactive site that was found, however scarce, so a face with few such sites can seem as reactive as one with many. Steps, grain boundaries, dirt, later reactions, the precursor's decomposition in the gas and the growth of nuclei are left out, so a ratio of first steps' rates isn't a film's selectivity. This method's transition states missed our check against measurements: r²SCAN+rVV10 put 18 of 19, mostly of small molecules on silicon and metals, lower against the gas than experiments do, and was off by 0.38 eV on average (76% of their mean size, or 3.7 decades in a rate at 250 °C), and rev-vdW-DF2 by 0.30 eV (59%). A second check judged r²SCAN+rVV10's mean errors by pass marks that we fixed beforehand. Its measurements are mostly of small molecules, and its desorptions mostly of weakly bound ones, near 200 K. The 55 free-energy barriers to desorption from metals were 22% off, mostly too high, which passes, but is no better than guessing one value for all (rev-vdW-DF2 was 30% off, mostly too low, and misses). Without Au and Ag r²SCAN+rVV10's error is 32%, which would miss. The 31 on bare oxides and graphite were 18% off, which passes (rev-vdW-DF2 was 29% off, and misses). The 20 prefactors of desorption were 1.5 decades off, mostly too high, which only just passes, but is no better than guessing one value for all. The 16 free-energy barriers to a first reaction on metals were 26% off, mostly too low, which misses (rev-vdW-DF2 was 26% off, mostly too low, and misses). The 14 free-energy barriers to a layer's decomposition on metals were 51% off, mostly too high, which misses, and is no better than guessing one value for all (rev-vdW-DF2 was 50% off, and misses). The worst was four times too high, in a perfect layer that left its fragments no free site, and 3 more layers gave no value. The 10 chances that a precursor reacts at a collision were 4.2 decades off, too high in 8, which misses, and is no better than guessing one value for all (rev-vdW-DF2 was 4.0 decades off, too high in 8, and misses). About half of those references are our estimates from the dose that saturates a face, whereas the calculation is for its best site. The 12 chances that H₂ or CH₄ reacts at a collision with a metal were 1.6 decades off, too high in 12, which passes (rev-vdW-DF2 was 1.0 decades off, too high in 10, and passes). The 43 full layers' densities were 27% off, which misses. On metals the outcome was right for 42 of 43 molecules that react on heating, and 18 of 27 that leave whole, which misses. Another 5 of its slowest cases hadn't ended. No rate was checked for a precursor of Mo, Ru or Hf, on a native oxide, or for any precursor on a layer. The SiO₂ slab isn't in its lowest form. The values here count from the slab as it was prepared, unless they say otherwise.", "definitions": "Energies are electronic ones, in eV, with no zero-point term. A binding energy, a top and a reaction energy count from the surface and the molecule apart, and are negative where they lie lower. A reaction's top is its highest saddle, or what stands in for one, and its products may lie higher still. Its barrier is that top above the whole molecule's bound state, as it's given. No barrier was searched between that state and the gas or a path's start, so the desorption barrier is taken as the binding's size. A reaction's values are those of the site where its path was followed, and its product may lie lower at another. A table of the fastest reaction's rates takes each method's own fastest at each temperature. But on a layer each reaction's way in from the gas was followed too, and gives the top where it's the harder step. A layer's loss counts from the intact layer, with any co-reactant apart. It's that of one of the better-held molecules, so a weaker one may go sooner, and the last ones later. A method that has no value for it is given r²SCAN+rVV10's in the fates. Those and the uptakes are a freshly dosed layer's, before any co-reactant. A star marks what is bound to the surface, and ·H a molecule or ligand that has taken up a hydrogen.", "rates": {"about": "Rates are by transition-state theory, from each named method's energies on r²SCAN+rVV10's structures, with a value for each temperature. The spread is the range of the methods' logarithms. rev-vdW-DF2 and optB88-vdW are close kin, so their agreement shows little. Gases are ideal, with their translation, rigid rotation, symmetry number and spin. Calculated vibrations are r²SCAN+rVV10's harmonic ones, of the whole molecule and of the surface's light atoms that it engages. A small imaginary one counts as real, and any under 50 cm⁻¹ is raised to that. Vibrations from the clean face are r²SCAN+rVV10's harmonic ones for the same sort of state without the inhibitor, so they leave out any entropy that crowding takes. Estimated vibrations come from a rule of ours, which turns a gas's rigid motions into soft vibrations and is fitted to calculated ones, so their prefactors are only typical ones. On 919 calculated states, most of them outside that fit, it misses the free energy's thermal part by 12% on average (about 13-fold in a rate at 280 °C), and by far more with bulky ligands, so it's shifted to match a like calculated state where there is one. Every site is taken to cover 0.2 nm², to match the calculated one, to ignore its neighbours and to trap each molecule that strikes it while it's empty. Desorption follows from that by detailed balance. “At once” marks a constant over kT/h, about 10¹³ s⁻¹, where this theory fails and no spread is given. A reaction's rate is how fast an unreacted site is converted for good, if that were its only reaction. A product can fall back until its by-product leaves, or until a further step uses it up, which is assumed to take a second. Only the time that a site spends unreacted is counted, so a rate can exceed that step's. A layer's group that leaves as a molecule counts as lost only once it's in the gas. An H atom that splits off an arriving molecule on a metal is assumed not to return. The rate includes the wait for a molecule, so it can't exceed the collisions, and methods that all reach that limit may still differ on the barrier. Tunnelling, other conformers and a weakly bound molecule's free gliding are left out, so the spread isn't the whole error. These are single steps on an ideal face, and not rates of growth.", "celsius": [150, 250, 350], "pressures_Pa": {"precursor": 10, "inhibitor": 100, "co-reactant": 100}}, "surfaces": {"Cu(111)": {"is": "bare Cu(111)", "work_function_eV": {"r²SCAN+rVV10": 4.93}}, "SiO₂": {"is": "amorphous SiO₂ with 4.1 OH per nm²", "note": "This is one patch of 1.5 nm² of one glass, whose sites differ from each other and from other patches'. It has strained small rings, and hollows about 5 Å deep.", "its_form_here": "These are the values of another form of the surface, 0.02 eV below the prepared one in r²SCAN+rVV10, to which it relaxed once a molecule was taken off.", "slab's_band_edges_from_the_vacuum_eV": {"r²SCAN+rVV10": {"highest_filled": -7.92, "lowest_empty": -1.74}, "HSE06-D3(BJ)": {"highest_filled": -8.86, "lowest_empty": -1.55}}}}, "precursor_on_the_clean_surfaces": {"Cu(111)": {"cell": "0.88 nm², 64 atoms before the gas, 4×4 k-points and 510 eV", "whole_molecule": {"held_by": "7 bonds between its Hf and the face's Cu and 8 bonds between its I and the face's Cu", "shortest_distances_Å": {"its Hf to the face's Cu": 2.39, "its I to the face's Cu": 2.74}, "its_most_stretched_bond": "Hf–I, by 10%", "bader_charge_of_the_bound_molecule_e": -0.05, "binding_energy_eV": {"r²SCAN+rVV10": -2.83, "rev-vdW-DF2": -2.14, "optB88-vdW": -2.1, "spread": "0.73 eV (26%)"}, "vibrations": "calculated", "desorption": {"log10_prefactor_per_second_at_250_C": 17.4, "log10_rate_constant_per_second": {"r²SCAN+rVV10": [-15.0, -8.8, -4.6], "rev-vdW-DF2": [-6.8, -2.1, 1.0], "optB88-vdW": [-6.3, -1.8, 1.3], "spread": [8.7, 7.0, 5.9]}}}, "fastest_reaction_by_r²SCAN+rVV10_at_250_C": {"equation": "HfI₄ → HfI₃* + I*", "doubts": ["Some of these results are doubtful; see the notes after them."], "sort": "scission of its Hf–I bond", "lengths_at_its_top_Å": {"Hf–I, parting": 3.89}, "bader_charge_of_the_gas's_atoms_at_its_end_e": 0.03, "barrier_eV": {"r²SCAN+rVV10": 0.2, "rev-vdW-DF2": 0.16, "optB88-vdW": 0.14, "spread": "0.06 eV (30%)"}, "top_eV": {"r²SCAN+rVV10": -2.63, "rev-vdW-DF2": -1.97, "optB88-vdW": -1.96, "spread": "0.67 eV (25%)"}, "reaction_energy_eV": {"r²SCAN+rVV10": -2.74, "rev-vdW-DF2": -2.12, "optB88-vdW": -2.14, "spread": "0.62 eV (23%)"}, "vibrations": "calculated", "log10_prefactor_per_second_at_250_C": 12.3, "notes_on_the_results": {"doubts": ["By r²SCAN+rVV10 at 250 °C its product mostly falls back, so its rate rests on the assumed further step, and would be higher if that is quicker, as when its parts move apart on the metal or one of them desorbs."]}}, "log10_rate_of_the_fastest_reaction_per_site_per_second": {"r²SCAN+rVV10": [-0.8, -0.6, -0.4], "rev-vdW-DF2": [0.0, 0.1, 0.1], "optB88-vdW": [0.8, 0.7, 0.6], "spread": [1.6, 1.3, 1.0]}}, "SiO₂": {"cell": "1.45 nm², 101 atoms before the gas, 1×1 k-points and 540 eV", "whole_molecule": {"held_by": "2 bonds between its Hf and the face's O and 1 hydrogen bond between its I and the face's H", "shortest_distances_Å": {"its Hf to the face's O": 2.27, "its I to the face's H": 2.64}, "its_most_stretched_bond": "Hf–I, by 6%", "bader_charge_of_the_bound_molecule_e": -0.02, "binding_energy_eV": {"r²SCAN+rVV10": -1.35, "rev-vdW-DF2": -1.09, "optB88-vdW": -1.35, "HSE06-D3(BJ)": -1.64, "ωB97M-V": -1.52, "spread": "0.55 eV (41%)"}, "vibrations": "calculated", "desorption": {"log10_prefactor_per_second_at_250_C": 18.6, "log10_rate_constant_per_second": {"r²SCAN+rVV10": [3.4, 6.3, 8.3], "rev-vdW-DF2": [6.5, 8.8, 10.4], "optB88-vdW": [3.4, 6.3, 8.3], "HSE06-D3(BJ)": [0.0, 3.5, 5.9], "ωB97M-V": [1.4, 4.7, 6.9], "spread": [6.5, 5.3, 4.5]}}}, "fastest_reaction_by_r²SCAN+rVV10_at_250_C": {"equation": "O–H* + HfI₄ → O–HfI₃* + HI", "sort": "exchange of its I with the face's O–H", "lengths_at_its_top_Å": {"O–H, parting": 1.35, "H–I, forming": 1.8, "Hf–O, forming": 2.02}, "barrier_eV": {"r²SCAN+rVV10": 0.54, "rev-vdW-DF2": 0.51, "optB88-vdW": 0.49, "HSE06-D3(BJ)": 0.7, "ωB97M-V": 0.7, "spread": "0.21 eV (39%)"}, "top_eV": {"r²SCAN+rVV10": -0.81, "rev-vdW-DF2": -0.58, "optB88-vdW": -0.86, "HSE06-D3(BJ)": -0.94, "ωB97M-V": -0.83, "spread": "0.36 eV (44%)"}, "reaction_energy_with_the_by_product_in_the_gas_eV": {"r²SCAN+rVV10": -0.58, "rev-vdW-DF2": -0.41, "optB88-vdW": -0.64, "HSE06-D3(BJ)": -0.67, "ωB97M-V": -0.8, "spread": "0.39 eV (67%)"}, "the_same_with_the_product_settled_to_a_lower_form_which_the_rates_do_not_use_eV": {"r²SCAN+rVV10": -0.7, "rev-vdW-DF2": -0.58, "optB88-vdW": -0.75, "HSE06-D3(BJ)": -0.79, "ωB97M-V": -0.87, "spread": "0.29 eV (41%)"}, "desorption_barrier_of_the_by_product_eV": {"r²SCAN+rVV10": 0.32, "rev-vdW-DF2": 0.29, "optB88-vdW": 0.37, "HSE06-D3(BJ)": 0.41, "ωB97M-V": 0.3, "spread": "0.12 eV (38%)"}, "vibrations": "calculated", "log10_prefactor_per_second_at_250_C": 13.8}, "log10_rate_of_the_fastest_reaction_per_site_per_second": {"r²SCAN+rVV10": [4.0, 3.9, 3.9], "rev-vdW-DF2": [4.0, 3.9, 3.7], "optB88-vdW": [4.0, 3.9, 3.9], "HSE06-D3(BJ)": [4.0, 3.9, 3.9], "ωB97M-V": [4.0, 3.9, 3.9], "spread": [0.0, 0.0, 0.2]}}}, "inhibitor_on_the_clean_surfaces": {"Cu(111)": {"cell": "0.88 nm², 64 atoms before the gas, 4×4 k-points and 510 eV", "whole_molecule": {"held_by": "no bond or hydrogen bond, going by distances", "shortest_distances_Å": {"its N to the face's Cu": 2.35}, "its_most_stretched_bond": "Si–N, by 3%", "bader_charge_of_the_bound_molecule_e": 0.01, "binding_energy_eV": {"r²SCAN+rVV10": -1.16, "rev-vdW-DF2": -0.77, "optB88-vdW": -0.94, "spread": "0.39 eV (34%)"}, "vibrations": "calculated", "desorption": {"log10_prefactor_per_second_at_250_C": 19.7, "log10_rate_constant_per_second": {"r²SCAN+rVV10": [6.9, 9.4, 11.0], "rev-vdW-DF2": [11.5, "at once", "at once"], "optB88-vdW": [9.5, 11.5, 12.8], "spread": [4.6, null, null]}}}, "fastest_reaction_by_r²SCAN+rVV10_at_250_C": {"equation": "SiMe₂(NMe₂)₂ → C₆H₁₇N₂Si* + H*, by C–H scission", "doubts": ["Some of these results are doubtful; see the notes after them."], "sort": "scission of one of its C–H bonds", "lengths_at_its_top_Å": {"C–H, parting": 1.96}, "bader_charge_of_the_gas's_atoms_at_its_end_e": -0.38, "barrier_eV": {"r²SCAN+rVV10": 1.09, "rev-vdW-DF2": 0.92, "optB88-vdW": 0.98, "spread": "0.17 eV (16%)"}, "top_eV": {"r²SCAN+rVV10": -0.06, "rev-vdW-DF2": 0.15, "optB88-vdW": 0.04, "spread": "0.21 eV"}, "reaction_energy_eV": {"r²SCAN+rVV10": -0.47, "rev-vdW-DF2": -0.07, "optB88-vdW": -0.18, "spread": "0.40 eV (85%)"}, "vibrations": "calculated", "log10_prefactor_per_second_at_250_C": 14.9, "notes_on_the_results": {"doubts": ["By r²SCAN+rVV10 at 250 °C its H could return within a second, so its rate holds only if that H is carried off.", "Its reaction energy is that of a lower form of the product, to which no way was calculated."]}}, "log10_rate_of_the_fastest_reaction_per_site_per_second": {"r²SCAN+rVV10": [1.8, 1.5, 1.3], "rev-vdW-DF2": [-0.7, -0.6, -0.5], "optB88-vdW": [0.6, 0.5, 0.4], "spread": [2.5, 2.1, 1.8]}, "other_reactions": [{"equation": "SiMe₂(NMe₂)₂ → SiMe₂(NMe₂)* + NMe₂*", "doubts": ["Some of these results are doubtful; see the notes after them."], "r²SCAN+rVV10": {"top_eV": 0.23, "reaction_energy_eV": -0.65}, "notes_on_the_results": {"doubts": ["At 250 °C its product mostly falls back.", "Another proposed path, which might be lower, came to nothing in DFT.", "On its path the molecule comes near its periodic image, so the values include that contact.", "Its reaction energy is that of a lower form of the product, to which no way was calculated."]}}]}, "SiO₂": {"cell": "1.45 nm², 101 atoms before the gas, 1×1 k-points and 540 eV", "whole_molecule": {"held_by": "2 hydrogen bonds between its N and the face's H", "shortest_distances_Å": {"its N to the face's H": 1.6}, "bader_charge_of_the_bound_molecule_e": 0.17, "binding_energy_eV": {"r²SCAN+rVV10": -1.3, "rev-vdW-DF2": -1.23, "optB88-vdW": -1.45, "HSE06-D3(BJ)": -1.28, "ωB97M-V": -1.21, "spread": "0.24 eV (18%)"}, "vibrations": "calculated", "desorption": {"log10_prefactor_per_second_at_250_C": 20.2, "log10_rate_constant_per_second": {"r²SCAN+rVV10": [5.7, 8.5, 10.3], "rev-vdW-DF2": [6.5, 9.1, 10.9], "optB88-vdW": [3.9, 7.0, 9.1], "HSE06-D3(BJ)": [5.9, 8.6, 10.4], "ωB97M-V": [6.7, 9.3, 11.0], "spread": [2.8, 2.3, 1.9]}}}, "fastest_reaction_by_r²SCAN+rVV10_at_250_C": {"equation": "O–H* + SiMe₂(NMe₂)₂ → O–SiMe₂(NMe₂)* + HNMe₂", "sort": "exchange of its NMe₂ with the face's O–H", "lengths_at_its_top_Å": {"O–H, parting": 1.95, "H–N, forming": 1.02, "Si–O, forming": 2.2}, "barrier_eV": {"r²SCAN+rVV10": 0.5, "rev-vdW-DF2": 0.55, "optB88-vdW": 0.45, "HSE06-D3(BJ)": 0.6, "ωB97M-V": 0.35, "spread": "0.25 eV (50%)"}, "top_eV": {"r²SCAN+rVV10": -0.8, "rev-vdW-DF2": -0.68, "optB88-vdW": -0.99, "HSE06-D3(BJ)": -0.69, "ωB97M-V": -0.86, "spread": "0.31 eV (39%)"}, "desorption_barrier_of_the_by_product_eV": {"r²SCAN+rVV10": 0.41, "rev-vdW-DF2": 0.37, "optB88-vdW": 0.54, "HSE06-D3(BJ)": 0.41, "ωB97M-V": 0.45, "spread": "0.17 eV (41%)"}, "vibrations": "calculated", "log10_prefactor_per_second_at_250_C": 11.3}, "log10_rate_of_the_fastest_reaction_per_site_per_second": {"r²SCAN+rVV10": [3.6, 2.3, 1.4], "rev-vdW-DF2": [2.3, 1.2, 0.4], "optB88-vdW": [4.6, 4.1, 2.9], "HSE06-D3(BJ)": [2.3, 1.2, 0.4], "ωB97M-V": [4.4, 2.9, 1.8], "spread": [2.3, 2.9, 2.5]}}}, "inhibitor_layers": {"Cu(111)": {"form": "a layer of SiC₆H₁₇N₂ from SiMe₂(NMe₂)₂, held by C–Cu bonds (SiMe₂(NMe₂)₂ → SiC₆H₁₇N₂* + ½ H₂)", "molecules_in_the_cell": 3, "molecules_per_nm2": 2.0, "height_Å": 6.1, "bonds_to_the_face": {"C–Cu": {"for_each_molecule": 1.7, "mean_Å": 2.16}, "N–Cu": {"for_each_molecule": 0.7, "mean_Å": 2.19}}, "share_of_the_face_hidden_from_above": 0.95, "widest_opening_from_above_Å": 1.1, "widest_opening_with_one_missing_Å": 5.5, "energy_of_adding_the_first_eV": {"r²SCAN+rVV10": -0.42, "rev-vdW-DF2": 0.03, "optB88-vdW": -0.05, "spread": "0.45 eV (107%)"}, "notes_on_the_results": {"doubts": ["By r²SCAN+rVV10 this form wouldn't be taken up in 100 s at 100 Pa and then stay for a second, between 100 and 300 °C, so the layer may not form.", "At 200 °C, with the inhibitor at 100 Pa and what it gives off at 0.1 Pa, this layer's free energy is about 1.4 eV a cell above that of the clean face, by r²SCAN+rVV10 and a lone molecule's thermal terms. So it would fill only with more of the inhibitor, or less of that gas."]}}, "SiO₂": {"form": "a layer of SiC₄H₁₂N from SiMe₂(NMe₂)₂, held by Si–O bonds, in place of some of the face's H (SiMe₂(NMe₂)₂ + H* → SiC₄H₁₂N* + C₂H₇N)", "molecules_in_the_cell": 3, "molecules_per_nm2": 2.1, "height_Å": 3.8, "bonds_to_the_face": {"Si–O": {"for_each_molecule": 1.0, "mean_Å": 1.68}}, "share_of_the_face_hidden_from_above": 0.74, "widest_opening_from_above_Å": 4.0, "widest_opening_with_one_missing_Å": 6.1, "face's_protons_left_in_the_cell": {"O–H": 3}, "energy_of_adding_the_first_eV": {"r²SCAN+rVV10": -1.47, "rev-vdW-DF2": -1.4, "optB88-vdW": -1.56, "HSE06-D3(BJ)": -1.49, "ωB97M-V": -1.41, "spread": "0.16 eV (11%)"}, "loss_by_heat": {"equation": "C₄H₁₂NOSi* + H* → C₄H₁₃NOSi", "doubts": ["Some of these results are doubtful; see the notes after them."], "top_eV": {"r²SCAN+rVV10": 2.06, "rev-vdW-DF2": 1.89, "optB88-vdW": 1.96, "HSE06-D3(BJ)": 2.03, "ωB97M-V": 2.03, "spread": "0.17 eV (8%)"}, "reaction_energy_with_the_by_product_in_the_gas_eV": {"r²SCAN+rVV10": 2.52, "rev-vdW-DF2": 2.26, "optB88-vdW": 2.59, "HSE06-D3(BJ)": 2.54, "ωB97M-V": 2.56, "spread": "0.33 eV (13%)"}, "vibrations": "calculated", "log10_rate_per_molecule_per_second": {"r²SCAN+rVV10": [-11.2, -6.6, -3.4], "rev-vdW-DF2": [-9.2, -4.9, -2.0], "optB88-vdW": [-10.5, -5.7, -2.6], "HSE06-D3(BJ)": [-10.9, -6.3, -3.2], "ωB97M-V": [-10.9, -6.3, -3.2], "spread": [2.0, 1.7, 1.4]}, "notes_on_the_results": {"doubts": ["Another proposed path, which might be lower, came to nothing in DFT.", "A path with a saddle 0.22 eV lower was passed over, for its poorer product or its other stages.", "The layer is crowded, in that its weakest molecule gains 0.5 eV less than a lone one in r²SCAN+rVV10. Any one molecule's loss can relieve that, so a fast loss may only thin the layer."]}}, "loss_by_H₂O": {"equation": "C₄H₁₂NSi* + H₂O → C₄H₁₃NOSi + H*", "doubts": ["Some of these results are doubtful; see the notes after them."], "top_eV": {"r²SCAN+rVV10": 0.93, "rev-vdW-DF2": 0.92, "optB88-vdW": 0.92, "HSE06-D3(BJ)": 1.05, "ωB97M-V": 1.04, "spread": "0.13 eV (14%)"}, "reaction_energy_with_the_by_product_in_the_gas_eV": {"r²SCAN+rVV10": 0.35, "rev-vdW-DF2": 0.25, "optB88-vdW": 0.52, "HSE06-D3(BJ)": 0.47, "ωB97M-V": 0.52, "spread": "0.27 eV (77%)"}, "vibrations": "calculated", "log10_rate_per_molecule_per_second": {"r²SCAN+rVV10": [-10.5, -8.3, -6.8], "rev-vdW-DF2": [-10.3, -8.2, -6.7], "optB88-vdW": [-10.3, -8.2, -6.7], "HSE06-D3(BJ)": [-11.8, -9.4, -7.7], "ωB97M-V": [-11.7, -9.3, -7.7], "spread": [1.5, 1.2, 1.0]}, "notes_on_the_results": {"doubts": ["The layer is crowded, in that its weakest molecule gains 0.5 eV less than a lone one in r²SCAN+rVV10. Any one molecule's loss can relieve that, so a fast loss may only thin the layer."]}}}}, "precursor_on_a_full_layer": {"Cu(111)": "It wasn't calculated, since this layer isn't shown to stay at any of these temperatures, by any of the methods.", "SiO₂": {"cell": "1.45 nm², with 152 atoms in the slab and its layer, 1×1 k-points and a cutoff of 540 eV", "whole_molecule": {"held_by": "bonding of its Hf to the face's O, bonding of its Hf to an inhibitor's N and hydrogen bonding of its I to the face's H", "shortest_distances_Å": {"its I to the face's H": 2.78, "its Hf to an inhibitor's N": 2.56, "its Hf to the face's O": 2.31}, "height_of_its_Hf_above_the_undisturbed_layer's_highest_heavy_atom_Å": -0.3, "bader_charge_of_the_bound_molecule_e": 0.04, "binding_energy_eV": {"r²SCAN+rVV10": -0.65, "rev-vdW-DF2": -0.26, "optB88-vdW": -0.58, "HSE06-D3(BJ)": -0.94, "ωB97M-V": -1.13, "spread": "0.87 eV (134%)"}, "vibrations": "estimated", "desorption": {"log10_prefactor_per_second_at_250_C": 18.5, "log10_rate_constant_per_second": {"r²SCAN+rVV10": [10.6, 12.2, "at once"], "rev-vdW-DF2": ["at once", "at once", "at once"], "optB88-vdW": [11.5, 12.9, "at once"], "HSE06-D3(BJ)": [7.2, 9.4, 10.8], "ωB97M-V": [4.9, 7.5, 9.3]}}}, "fastest_reaction_by_r²SCAN+rVV10_at_250_C": {"equation": "O–H* + HfI₄ → O–HfI₃* + HI", "sort": "exchange of its I with the face's O–H", "lengths_at_its_top_Å": {"O–H, parting": 1.37, "H–I, forming": 1.8, "Hf–O, forming": 2.04}, "barrier_eV": {"r²SCAN+rVV10": 0.6, "rev-vdW-DF2": 0.49, "optB88-vdW": 0.53, "HSE06-D3(BJ)": 0.64, "ωB97M-V": 0.76, "spread": "0.27 eV (45%)"}, "top_eV": {"r²SCAN+rVV10": -0.05, "rev-vdW-DF2": 0.23, "optB88-vdW": -0.05, "HSE06-D3(BJ)": -0.3, "ωB97M-V": -0.37, "spread": "0.60 eV"}, "reaction_energy_with_the_by_product_in_the_gas_eV": {"r²SCAN+rVV10": -0.48, "rev-vdW-DF2": -0.29, "optB88-vdW": -0.54, "HSE06-D3(BJ)": -0.62, "ωB97M-V": -0.9, "spread": "0.61 eV (127%)"}, "desorption_barrier_of_the_by_product_eV": "The products lie under 0.1 eV higher apart than where the path ended, which may be a strained state.", "vibrations": "calculated and from the clean face and estimated", "log10_prefactor_per_second_at_250_C": 13.1}, "log10_rate_of_the_fastest_reaction_per_site_per_second": {"r²SCAN+rVV10": [-0.6, -0.8, -1.0], "rev-vdW-DF2": [-3.9, -3.5, -3.2], "optB88-vdW": [-0.6, -0.8, -0.9], "HSE06-D3(BJ)": [2.5, 1.7, 1.1], "ωB97M-V": [3.1, 2.3, 1.7], "spread": [7.0, 5.8, 4.9]}, "other_reactions": [{"equation": "O–[C₄H₁₂NSi]* + HfI₄ → O–HfI₃* + [C₄H₁₂NSi]I, where the inhibitor's group is in square brackets", "r²SCAN+rVV10": {"top_eV": 1.05, "reaction_energy_with_the_by_product_in_the_gas_eV": 0.15}}]}}, "precursor_on_a_layer_with_one_molecule_missing": {"Cu(111)": "It wasn't calculated, since this layer isn't shown to stay at any of these temperatures, by any of the methods.", "SiO₂": {"cell": "1.45 nm², with 135 atoms in the slab and its layer, 1×1 k-points and a cutoff of 540 eV", "whole_molecule": {"held_by": "bonding of its Hf to the face's O, bonding of its Hf to an inhibitor's N and hydrogen bonding of its I to the face's H", "shortest_distances_Å": {"its I to the face's H": 2.74, "its Hf to an inhibitor's N": 2.63, "its Hf to the face's O": 2.23}, "height_of_its_Hf_above_the_undisturbed_layer's_highest_heavy_atom_Å": -0.8, "bader_charge_of_the_bound_molecule_e": 0.02, "binding_energy_eV": {"r²SCAN+rVV10": -0.82, "rev-vdW-DF2": -0.52, "optB88-vdW": -0.8, "HSE06-D3(BJ)": -1.12, "ωB97M-V": -1.21, "spread": "0.69 eV (84%)"}, "vibrations": "estimated", "desorption": {"log10_prefactor_per_second_at_250_C": 18.4, "log10_rate_constant_per_second": {"r²SCAN+rVV10": [8.1, 10.1, 11.4], "rev-vdW-DF2": [11.7, 13.0, "at once"], "optB88-vdW": [8.4, 10.3, 11.6], "HSE06-D3(BJ)": [4.5, 7.2, 9.0], "ωB97M-V": [3.5, 6.3, 8.3], "spread": [8.2, 6.7, null]}}}, "log10_rate_of_the_fastest_reaction_per_site_per_second": {"r²SCAN+rVV10": [1.9, 1.2, 0.8], "rev-vdW-DF2": [-0.4, -0.7, -0.8], "optB88-vdW": [3.4, 2.6, 1.9], "HSE06-D3(BJ)": [3.9, 3.5, 2.8], "ωB97M-V": [3.8, 3.5, 2.8], "spread": [4.3, 4.2, 3.6]}, "other_reactions": [{"equation": "O–[C₄H₁₂NSi]* + HfI₄ → O–HfI₃* + [C₄H₁₂NSi]I, where the inhibitor's group is in square brackets", "r²SCAN+rVV10": {"top_eV": 0.92, "reaction_energy_with_the_by_product_in_the_gas_eV": 0.4}, "notes_on_the_results": {"doubts": ["The search met a form of the layer that lies 0.30 eV below the one that it was given, and its energies count from that."]}}], "notes_on_the_results": {"doubts": ["The search met a form of the layer that lies 0.30 eV below the one that it was given, and its energies count from that."]}}}, "comparison": {"about": "These are calculated steps on ideal slabs, and no forecast of whether or where a film grows, even where the methods agree. A rule that we built on such steps called 22 of 50 published cases of selective deposition rightly (44%), where always saying “no selectivity” gets 25. What follows comes from the same states as the rates above. The precursor's uptake is how often an empty site gains it for at least a second. Where the bound molecule stays that long, every collision is assumed to count, less any that a calculated saddle before that state turns back. Otherwise it's the collisions times the chance of its likeliest reaction that leaves its central atom there. It has a range where a product can fall back or carry that atom off, or where the whole molecule, if it ignored its neighbours, would fill most sites but leaves within a second, as the further step that uses that state up takes a second or no time. Where r²SCAN+rVV10 has a by-product leave within that second, its calculated exit is the further step, and gives no range. By our own criterion the inhibitor stays where a lone molecule takes the layer's form within 100 s at 100 Pa, and then can't return to the gas within a second. A form that loses an H to a metal, or an acidic one to a bare metallic nitride's N or a metal's adsorbed O (whose hop to the metal is assumed), stays instead unless it's over 0.2 eV uphill in free energy, with that H adsorbed or gone as H₂ at 0.1 Pa, and always where we lack the H's energy. The layer is then taken to be complete, unless heat removes one of its molecules, or takes one over the top of a scission on a metal (other than a β hydrogen's), within a second, which may only thin it, and the precursor then has no rate. Nor has it where a form that wouldn't last crosses such a top, or loses one of two fragments other than H, sooner than it returns to the gas. Otherwise, where no form stays the surface is taken to be clean, though a few molecules may still break there, and where only another form does, whose layer wasn't calculated, the precursor has no rate. A layer is full by our own cut-off on what a further molecule gains, and a missing molecule's site is as it was before the inhibitor came. Further bonds, cross-links and reactions of a molecule's leftover ligands are left out, and only a few sorts of loss were searched. A form that has given off a by-product is assumed not to return, though on a hydroxylated oxide it might, by taking a neighbouring OH's proton.", "the_inhibitor's_fate": {"Cu(111)": {"r²SCAN+rVV10": ["has no known fate (its layer's energies and a lone molecule's disagree)", "doesn't stay", "doesn't stay"], "rev-vdW-DF2": ["doesn't stay", "doesn't stay", "doesn't stay"], "optB88-vdW": ["doesn't stay", "doesn't stay", "doesn't stay"]}, "SiO₂": {"r²SCAN+rVV10": ["stays", "stays", "stays"], "rev-vdW-DF2": ["stays", "stays", "stays"], "optB88-vdW": ["stays", "stays", "stays"], "HSE06-D3(BJ)": ["stays", "stays", "stays"], "ωB97M-V": ["stays", "stays", "stays"]}}, "log10_of_the_precursor's_uptake_on_Cu(111)_over_that_on_SiO₂": {"without the inhibitor": {"r²SCAN+rVV10": [0.0, 0.0, 0.0], "rev-vdW-DF2": [0.0, 0.0, -0.8], "optB88-vdW": [0.0, 0.0, -0.8], "spread": [0.0, 0.0, 0.8]}}, "at_250_C": {"the inhibitor": "By r²SCAN+rVV10, on Cu(111) the inhibitor doesn't stay, and on SiO₂ it stays. On SiO₂ one more molecule would still lower the free energy, by up to 0.5 eV, so a real layer may be denser, and may block better. On SiO₂ each of its molecules keeps a reactive group on its Si, whose further reactions are left out.", "without the inhibitor": "By r²SCAN+rVV10, on Cu(111) the precursor binds by 2.8 eV and stays, and is assumed to be taken up at every collision, which is an upper limit, as any barrier on its way in is left out. On SiO₂ the precursor is taken up by reacting (O–H* + HfI₄ → O–HfI₃* + HI), at about 10^4 s⁻¹. Its calculated uptake is within tenfold on the two by all 3 methods. It's over 1 s⁻¹ on both by all 3 methods."}}}